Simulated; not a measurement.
{"what": "The least recoil energy that knocks H off a surface, as in sputtering and in the ion step of plasma atomic layer etching", "surface": "amorphous SiO₂ with 2.1 OSiMe₃ and 2.1 OH per nm²", "kick": "It's given to the H atom, along the outward normal.", "series": "Other records change the material, its ending, the modifier, its coverage, the kicked atoms or the angle.", "method": "Born–Oppenheimer molecular dynamics in plane-wave PAW DFT, with r²SCAN in VASP, a cutoff of 400 eV and no dipole correction. It has Γ alone, Gaussian smearing of 0.08 eV, whose free energy it follows, and the PAW files C, H, O and Si.", "search": "The kicked atoms are given one common velocity, and the rest start still, at 0 K. Velocity Verlet moves them on VASP's forces, with no thermostat and a time step that keeps each move under about 0.1 Å. As bonds stretch, the electrons are solved again from spin-polarised starts, and a lower state is taken. A trial near the threshold then goes back to about where that state became the lower. The energy that it still gains is added to the outward motion of the kicked atoms and their ligands. A trial ends once the leading atom has turned back, or has come clear, with whatever it carries, by 2.5 Å more than the covalent radii's sum and at least 4 Å, or by 0.8 Å less once it's over the whole slab and pulled by under 0.2 eV/Å. One that does neither in 1.6 ps or 700 steps, or that nears the slab's next image, counts as not leaving. One that is clear counts as leaving if it has energy to spare. That is its kinetic energy along the normal, less the binding that remains and the numerical drift of the total energy, of which a hot molecule, or one with atoms that weren't kicked, is charged only its rise's share. The binding comes from the slab and the fragment calculated apart, each neutral and as it stands. Kicks are tried until one that takes it off and one that doesn't lie within 6%. That assumes that a stronger kick never does less, which can fail where the atom runs into others or can take them with it. Where that seemed likely, a weaker kick was tried too.", "limits": "This is one site and one direction, and counts only the first flight. What leaves is taken to be neutral, and the electrons stay in their lowest state that was found. Their total spin is free to change, which a real flight may be too quick for, and would then cost more. There are no vibrations, which would spread the threshold, and no spin–orbit coupling, which would lower it for a heavy open-shell atom. It isn't the ion energy at which sputtering begins, since an ion passes on only part of its energy, and that has to be turned outwards.", "check_against_measurements": "Three thresholds in r²SCAN were checked against electron-beam damage. A threshold's largest part is the energy to free an atom, which was checked by 24 elements' cohesive energies, without zero-point or spin–orbit terms. In r²SCAN those are a mean of 0.36 eV (6%) off, and the differences between elements 0.51 eV (25%), of which 94% have the right sign. The three thresholds meet the marks that were set beforehand, and those differences miss theirs, of 20%. Neither check has a surface of this sort, so it's unchecked.", "slab": "C₉H₃₆O₆₀Si₃₂, over 145 Å². The slab was cut from a glass that the learned potential PET-MAD-S 1.6 quenched from the melt, and that r²SCAN+rVV10 relaxed to zero stress. Its lower part is held, and the cut bonds there are capped with H or OH. That potential chose which silanols to condense, and annealed the top, and r²SCAN+rVV10 then chose among several forms. SiMe₃ took the place of H in half of the silanols. This is one patch of 1.5 nm² of one glass, whose sites differ from each other and from other patches'. It has strained small rings, and hollows about 5 Å deep. Its lattice is r²SCAN+rVV10's, from our DFT code. Its free atoms were relaxed in r²SCAN in VASP, to a largest force of 0.04 eV/Å.", "threshold_in_r²SCAN": {"eV": 8.32, "between_eV": [8.085, 8.55], "found": "as the middle of those two kicks, to within 2.8%", "the_H_leaves_just_above_it_as": "H", "ratio_to_the_frozen_removal_energy": 1.5}, "the_kicked_atoms": {"about": "In r²SCAN, before the kick. Bonds are judged by distance, up to 1.25 times the covalent radii's sum, but none is counted between a compound's cations, and only one for an H on a non-metal. Bader's charges scatter by about 0.1 e between like atoms.", "kicked_mass_Da": 1.0, "depth_of_the_H_under_the_highest_atom_Å": 3.8, "bonds_to_the_rest_Å": {"H–O": [0.97]}, "Bader_charges_e": {"the_kicked_H": 0.72, "mean_of_the_atoms_that_hold_it": {"O": -1.54}}, "the_slab's_gap_on_these_k_points_eV": 5.7}, "frozen_removal_energy": {"about": "The energy to take the kicked atoms far away with every atom frozen, theirs and the slab's, as single points on the r²SCAN structure. The slab and the free atoms are each neutral, and each the lowest that a few starting spins led to. The other methods start from r²SCAN's electronic states, and only rVV10 has long-range dispersion. Nothing relaxes, so it's more than a desorption energy.", "eV": {"r²SCAN": 5.56, "r²SCAN+rVV10": 5.59, "PBEsol": 5.79, "RPBE": 5.24, "HSE06": 5.6}, "the_methods": "agree that it costs energy", "spread_eV": 0.55, "spread_%_of_r²SCAN's": 9.8, "moments_in_r²SCAN_μB": {"free H": 1, "the slab that is left": 1.0}}, "trials_in_r²SCAN": [{"kick_eV": 8.085, "outcome": "the H turned back", "after_fs": 25, "steps_calculated": 58, "highest_rise_Å": 3.65, "gained_by_changes_of_spin_state_eV": 0.04, "drift_of_the_total_energy_%_of_the_kick": 0.7}, {"kick_eV": 8.55, "outcome": "H leaves", "after_fs": 32, "steps_calculated": 81, "highest_rise_Å": 6.12, "kinetic_energy_along_the_normal_eV": 1.21, "binding_that_remains_eV": 0.01, "spare_eV": 1.15, "gained_by_changes_of_spin_state_eV": 0.02, "drift_of_the_total_energy_%_of_the_kick": 0.6}, {"kick_eV": 9.041, "outcome": "H leaves", "after_fs": 26, "steps_calculated": 76, "highest_rise_Å": 6.21, "kinetic_energy_along_the_normal_eV": 2.25, "binding_that_remains_eV": 0.01, "spare_eV": 2.19, "gained_by_changes_of_spin_state_eV": 0.03, "drift_of_the_total_energy_%_of_the_kick": 0.7}, {"kick_eV": 10.11, "outcome": "H leaves", "after_fs": 22, "steps_calculated": 74, "highest_rise_Å": 6.31, "kinetic_energy_along_the_normal_eV": 3.74, "binding_that_remains_eV": 0.01, "spare_eV": 3.68, "gained_by_changes_of_spin_state_eV": 0.03, "drift_of_the_total_energy_%_of_the_kick": 0.5}], "the_slowest_flight_that_left": {"about": "In r²SCAN, after the kick of 8.55 eV. The rise, the kinetic energy and the pull are along the normal, for the centre of mass of the kicked atoms with any ligands that hung on them, less any that have broken away. Their moment is that within the PAW spheres, which hold only part of it.", "columns": ["fs", "rise_Å", "kinetic_energy_eV", "the_cell's_potential_energy_eV", "pull_back_eV_per_Å", "moment_μB"], "rows": [[1.36, 0.54, 7.42, 1.09, 4.11, 0.0], [2.89, 1.06, 4.96, 3.32, 4.59, 0.0], [4.75, 1.57, 3.03, 4.96, 2.82, 0.0], [6.94, 2.05, 2.2, 5.58, 1.16, 0.2], [9.31, 2.52, 1.83, 5.8, 0.51, 0.18], [12.18, 3.04, 1.68, 5.78, 0.4, 0.16], [15.12, 3.55, 1.4, 5.97, 0.59, 0.2], [18.27, 4.04, 1.22, 6.18, 0.14, 0.29], [21.54, 4.54, 1.21, 6.37, -0.03, 0.36], [24.84, 5.04, 1.22, 6.28, -0.01, 0.38], [28.13, 5.54, 1.22, 6.05, 0.01, 0.38], [31.43, 6.04, 1.21, 5.97, 0.01, 0.38]], "hardest_pull_eV_per_Å": 4.86, "at_a_rise_of_Å": 0.89, "as_H_comes_clear": {"angle_from_the_normal_deg": 37, "kinetic_energy_of_its_sideways_motion_eV": 0.7, "kinetic_energy_of_the_slab_eV": 0.7, "largest_move_of_an_atom_of_the_slab_Å": 0.35}}, "least_energy_of_a_particle_that_could_give_the_kick": {"about": "By the kinematics of one elastic head-on collision, from the r²SCAN threshold. They hold only for one direct hit from behind the atom, as by an electron that has crossed a thin foil, and aren't thresholds for a plasma's ions.", "an_ion_eV": {"He": 12.9, "Ne": 45.9, "Ar": 86.6, "Kr": 177.0, "Xe": 275.0}, "an_electron_keV": 3.81}, "tests_of_the_method": {"The frozen removal energy in r²SCAN on a shifted 2×2 mesh": {"eV": 5.56, "difference_eV": 0.0, "difference_%": 0.0}}, "structure": {"about": "In Å, with atoms counted from 0.", "cell": [[12.048, 0.0, 0.0], [-0.184, 12.041, 0.0], [0.0, 0.0, 27.5]], "symbols": ["O", "Si", "Si", "Si", "O", "Si", "O", "O", "O", "O", "O", "O", "O", "O", "O", "O", "Si", "Si", "Si", "Si", "Si", "Si", "O", "Si", "O", "O", "O", "O", "O", "O", "O", "O", "O", "Si", "O", "O", "Si", "O", "O", "O", "Si", "O", "Si", "O", "Si", "Si", "Si", "Si", "O", "O", "O", "Si", "O", "O", "O", "O", "Si", "O", "O", "O", "O", "Si", "O", "O", "O", "O", "Si", "O", "Si", "O", "Si", "Si", "O", "Si", "Si", "O", "O", "O", "Si", "O", "H", "H", "O", "O", "H", "H", "H", "H", "O", "O", "H", "O", "H", "O", "H", "O", "Si", "C", "H", "H", "H", "C", "H", "H", "H", "C", "H", "H", "H", "O", "Si", "C", "H", "H", "H", "C", "H", "H", "H", "C", "H", "H", "H", "O", "Si", "C", "H", "H", "H", "C", "H", "H", "H", "C", "H", "H", "H"], "positions": [[8.161, 3.645, 3.092], [6.606, 3.958, 3.436], [6.571, 8.685, 3.449], [0.771, 0.764, 3.654], [7.192, 10.182, 3.744], [9.444, 3.98, 4.027], [5.076, 8.57, 4.086], [7.549, 7.546, 4.092], [5.941, 2.668, 4.148], [2.237, 0.405, 4.21], [6.488, 5.182, 4.481], [9.145, 0.083, 4.704], [11.695, 0.874, 4.784], [9.067, 5.368, 4.81], [3.884, 10.753, 4.875], [9.703, 2.679, 4.951], [7.654, 6.183, 4.968], [7.948, 10.878, 5.0], [10.2, 1.178, 5.301], [4.285, 9.267, 5.312], [3.005, 4.293, 5.33], [3.326, 0.06, 5.346], [8.806, 9.659, 5.647], [5.364, 2.515, 5.668], [4.468, 1.167, 5.663], [2.974, 5.887, 5.467], [2.968, 8.441, 5.835], [4.383, 3.751, 5.983], [1.806, 3.582, 6.162], [6.863, 11.426, 6.101], [7.329, 6.425, 6.535], [5.329, 9.28, 6.562], [2.308, 11.819, 6.685], [2.832, 7.022, 6.576], [6.534, 2.609, 6.806], [10.338, 1.096, 6.908], [9.202, 9.463, 7.211], [4.128, 7.025, 7.569], [10.677, 10.014, 7.491], [11.737, 3.251, 7.582], [1.306, 3.308, 7.683], [9.01, 7.953, 7.716], [7.097, 11.47, 7.705], [9.04, 3.155, 7.819], [4.963, 8.39, 7.91], [7.667, 7.07, 7.973], [10.458, 2.343, 7.952], [7.597, 2.425, 8.021], [1.396, 6.796, 7.3], [7.928, 0.845, 8.085], [8.172, 10.343, 8.1], [2.01, 0.283, 8.143], [1.971, 1.916, 8.229], [0.325, 11.809, 8.38], [6.407, 7.977, 8.496], [1.709, 4.577, 8.643], [11.401, 10.607, 8.808], [5.852, 11.258, 8.715], [3.968, 9.239, 8.856], [7.955, 6.023, 9.153], [2.766, 11.611, 9.263], [1.172, 6.119, 8.768], [7.075, 2.756, 9.524], [0.22, 9.361, 9.361], [10.735, 1.807, 9.445], [10.307, 11.247, 9.851], [3.362, 10.263, 9.955], [11.721, 6.121, 9.387], [5.955, 11.206, 10.362], [9.729, 7.042, 10.825], [10.294, 0.701, 10.534], [8.304, 6.256, 10.742], [2.268, 9.508, 10.889], [7.331, 1.849, 10.869], [1.142, 8.479, 10.366], [4.566, 10.651, 10.947], [6.239, 0.666, 10.917], [8.762, 1.087, 10.923], [11.256, 6.546, 10.914], [0.111, 7.829, 11.424], [5.891, 4.253, 2.189], [6.495, 8.504, 2.0], [0.771, 2.226, 2.933], [0.269, 11.59, 2.618], [10.634, 4.226, 3.212], [2.94, 4.14, 3.884], [1.397, 2.37, 2.221], [11.44, 11.547, 2.236], [1.944, 7.193, 9.733], [7.14, 10.203, 10.846], [7.972, 10.212, 10.352], [7.147, 7.112, 11.484], [6.997, 8.045, 11.272], [8.572, 4.865, 11.476], [7.928, 4.2, 11.769], [11.531, 5.334, 11.911], [11.861, 4.924, 13.481], [10.252, 4.533, 14.323], [9.594, 5.409, 14.312], [9.726, 3.726, 13.807], [10.402, 4.236, 15.366], [0.949, 3.457, 13.39], [0.497, 2.656, 12.798], [1.891, 3.732, 12.905], [1.186, 3.06, 14.382], [0.66, 6.353, 14.326], [0.023, 7.243, 14.346], [0.91, 6.096, 15.361], [1.589, 6.627, 13.816], [11.191, 0.742, 11.861], [11.102, 11.896, 13.278], [0.847, 11.552, 13.61], [0.961, 11.005, 14.553], [1.299, 10.943, 12.823], [1.61, 0.436, 13.692], [10.526, 0.854, 14.651], [10.505, 0.264, 15.574], [11.077, 1.775, 14.855], [9.494, 1.128, 14.411], [10.132, 10.321, 13.073], [10.539, 9.671, 12.293], [10.142, 9.751, 14.009], [9.082, 10.522, 12.832], [7.06, 2.794, 12.153], [5.643, 3.378, 12.88], [6.197, 4.641, 14.12], [6.657, 5.506, 13.634], [5.338, 5.007, 14.693], [6.917, 4.222, 14.83], [4.629, 4.153, 11.528], [5.223, 4.882, 10.966], [4.252, 3.41, 10.818], [3.766, 4.692, 11.932], [4.768, 1.953, 13.686], [3.874, 2.307, 14.211], [4.45, 1.208, 12.951], [5.407, 1.451, 14.42]], "held_atoms": [0, 1, 2, 3, 4, 5, 6, 7, 8, 9, 10, 11, 12, 13, 14, 15, 16, 17, 18, 19, 21, 22, 26, 29, 31, 32, 80, 81, 82, 83, 84, 85, 86, 87], "kicked_atoms": [94], "direction_of_the_kick": [0, 0, 1], "moves_of_over_0.2_Å_by_the_end_of_the_trial_at_8.55_eV": {"O 93": [-0.12, -0.05, 0.2], "H 94": [2.63, 2.2, 6.12], "H 99": [-0.29, 0.1, 0.17]}}, "run_times": ["r²SCAN relaxation in VASP (137 atoms): 1,265 s on 32 vCPUs (AMD EPYC).", "single point in VASP (r²SCAN), 7 runs (136 to 137 atoms): 62 to 1,111 s each on 32 vCPUs (AMD EPYC, Intel Xeon).", "single points of a free atom or molecule in VASP, in several spin states (r²SCAN) (1 atoms): 19 s on 16 vCPUs (Intel Xeon).", "a leg of a r²SCAN trajectory in VASP, 9 runs (137 atoms): 760 to 4,675 s each on 32 vCPUs (AMD EPYC, Intel Xeon).", "single points in VASP (r²SCAN, r²SCAN+rVV10, PBEsol, RPBE), 2 runs (136 to 137 atoms): 151 to 293 s each on 32 vCPUs (AMD EPYC).", "single points of a free atom or molecule in VASP, in several spin states (r²SCAN, r²SCAN+rVV10, PBEsol, RPBE) (1 atoms): 44 s on 16 vCPUs (Intel Xeon).", "r²SCAN single point in VASP, with Bader's charges by critic2 (137 atoms): 113 s on 32 vCPUs (AMD EPYC).", "single points in VASP (r²SCAN, HSE06), 2 runs (136 to 137 atoms): 504 to 915 s each on 32 vCPUs (AMD EPYC).", "single points of a free atom or molecule in VASP, in several spin states (r²SCAN, HSE06) (1 atoms): 64 s on 16 vCPUs (AMD EPYC)."]}